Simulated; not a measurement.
{"title": "PH₃(g) → PH₂* + H*, at neighbouring atoms of two dimers in one row (bare Ge and bare Ge) on Si(001)-2×1", "sort": "dissociative adsorption", "process": "epitaxy on Si from the vapour, or its doping, pretreatment or contamination", "equation": "PH₃(g) → PH₂* + H*", "surface": "Si(001)-2×1: rows of dimers, eight to a cell. It is clean. The site is neighbouring atoms of two dimers in one row (Ge and Ge), which are bare. In the equation, * marks a group on the surface.", "molecules": ["phosphine"], "series": [{"series": "dissociative adsorption, as the site's atoms change (reaction: PH₃(g) → PH₂* + H*; crystal: Si; face: (001)-2×1; cover of the other sites: none; site: neighbouring atoms of two dimers in one row)", "what_changes": "the site's atoms", "here": "at neighbouring atoms of two dimers in one row (bare Ge and bare Ge)"}, {"series": "dissociative adsorption, as the reaction changes (crystal: Si; face: (001)-2×1; cover of the other sites: none; at neighbouring atoms of two dimers in one row (bare Ge and bare Ge))", "what_changes": "the reaction", "here": "PH₃(g) → PH₂* + H*"}, {"series": "dissociative adsorption, as the site changes (reaction: PH₃(g) → PH₂* + H*; crystal: Si; face: (001)-2×1; cover of the other sites: none; site's atoms: Ge and Ge)", "what_changes": "the site", "here": "at neighbouring atoms of two dimers in one row (bare Ge and bare Ge)"}], "method": {"slab": "The slab has 7 atomic layers, and was built at the bulk's r²SCAN+rVV10 lattice constants. Its lowest two layers are held, as is the underside's ending of H. The top's reconstruction and cover were chosen, and weren't tested against others. For this record DFT relaxed all but the 64 held atoms of the slab's 144 (Ge₂Si₁₁₀H₃₂), in a periodic cell of 15.37 by 15.37 Å at 90° (2.36 nm²) that is 25 Å high.", "dft": "Plane-wave PAW DFT in our DFT code, with a cutoff of 510 eV (around which the plane waves fade out), the single k-point (0.25, 0.25), Gaussian smearing of 0.02 eV and a dipole correction. Each gas is one molecule in a box, at the same cutoff. Structures were converged on r²SCAN+rVV10's own forces, to 0.03 eV/Å unless a doubt says otherwise, by our optimiser, in which a learned potential only chooses the next point. Each energy is then a single point with a search for lower electronic states, magnetic ones included. The values in HSE06-D3(BJ), rev-vdW-DF2 and RPBE are such single points on r²SCAN+rVV10's structures, and not those methods' own minima or saddles. RPBE has no dispersion term, so can put a state that dispersion binds, as it does a large adsorbed molecule, far too high.", "search": "Paths were searched with the potential PET-MAD (PET-MAD-S 1.6, learned from r²SCAN without spin), with D3(BJ) added. From 2 choices of reacting atoms it relaxed 106 poses with the bonds half made, tried to climb from 12 of them to saddles, and drove the bonds from 10 other starts, and found 19 paths, repeats included. 2 of the lowest paths were then tried in DFT. The record gives one that runs downhill from the gas if there is one, and otherwise the lowest, preferring those without side reactions. Each saddle has a negative curvature in DFT, and was followed down on both sides. A lower path, or another reaction altogether, may exist. Any barrier between the gas and the path's start wasn't searched for in DFT.", "zero_point_terms": "They are harmonic, from the vibrations of 12 atoms at and around the reacting bonds, with all the others held. Each is for r²SCAN+rVV10's own states, and needn't suit a method whose value is between others.", "warnings": "The optimiser's points go through the program's interface for dynamics, which can warn of a trajectory's energy whenever the search jumps to an unrelated structure. A real change of electronic state at a given structure shows against its single point, and is then listed as a doubt."}, "known_errors": ["This sort of step missed our check against measurements. Against 3 measured activation energies of hydrides' and HCl's sticking on Si(001) and Ge(001), with zero-point terms added and the lowest of our mechanisms for each, r²SCAN+rVV10 was off by 0.33 eV on average (98% of their mean size), and too low in each. On the same structures the error was 0.26 eV (77%) in HSE06-D3(BJ), 0.21 eV (62%) in rev-vdW-DF2, 0.19 eV (57%) in RPBE. An apparent activation energy of sticking is only a rough measure of the saddle's energy from the gas.", "In 94 random steps of this kind, a second search with two to four times the tries found a path more than 0.1 eV lower, or one with no barrier, in 6, where barriers averaged 1.0 eV. Six slower ones hadn't ended, and neither search can find a mechanism that wasn't among its routes.", "On our structures, mostly of non-metals, VASP's single points repeated 133 of r²SCAN+rVV10's barriers to 0.008 eV on average (1% of their mean size), and 159 reaction energies to 0.012 eV (1%). A finer k-mesh moved such values by under 0.01 eV on average (under 1%), and by 0.17 eV at most.", "Energies are electronic ones, extrapolated to no smearing, with no zero-point, thermal or entropy terms and no spin–orbit coupling. They hold for this slab and coverage, and the slab's size wasn't varied for this case."], "doubts": ["Some of these results are doubtful; see the notes after them."], "reacting_bonds": {"site_and_mechanism": "PH₂ goes to a surface Ge atom and H to the other", "bonds_to_form": ["P145–Ge15", "H146–Ge11"], "bonds_to_break": ["P145–H146"]}, "outcome": "One saddle was found on the path.", "values": [{"quantity": "barrier", "definition": "The energy of the saddle less that of the adsorbed complex. The path itself starts 0.25 eV above the latter, and no barrier between those two was calculated.", "eV": {"r²SCAN+rVV10": 0.84, "HSE06-D3(BJ)": 0.97, "rev-vdW-DF2": 0.86, "RPBE": 0.9}, "agreement": "The slab's 3 methods with dispersion span 0.13 eV, or 15% of r²SCAN+rVV10's value.", "zero_point_term_to_add_eV": {"r²SCAN+rVV10": -0.12}}, {"quantity": "saddle's energy from the gas", "definition": "The energy of the saddle less that of the reactants apart. It's negative where the saddle lies below the gas's level.", "eV": {"r²SCAN+rVV10": -0.44, "HSE06-D3(BJ)": -0.45, "rev-vdW-DF2": -0.25, "RPBE": 0.21}, "agreement": "The slab's 3 methods with dispersion agree on the sign, and span 0.20 eV, or 45% of r²SCAN+rVV10's value. RPBE, without dispersion, has the opposite sign to r²SCAN+rVV10.", "zero_point_term_to_add_eV": {"r²SCAN+rVV10": -0.03}}, {"quantity": "reverse barrier", "definition": "The energy of the saddle less that of the path's end.", "eV": {"r²SCAN+rVV10": 1.09, "HSE06-D3(BJ)": 1.09, "rev-vdW-DF2": 0.79, "RPBE": 0.86}, "agreement": "The slab's 3 methods with dispersion span 0.30 eV, or 28% of r²SCAN+rVV10's value.", "zero_point_term_to_add_eV": {"r²SCAN+rVV10": -0.08}}, {"quantity": "adsorption energy", "definition": "The energy of the adsorbed complex less that of the reactants apart. It's negative where the gas binds, before it reacts. Only places near the reacting sites were searched.", "eV": {"r²SCAN+rVV10": -1.29, "HSE06-D3(BJ)": -1.41, "rev-vdW-DF2": -1.12, "RPBE": -0.68}, "agreement": "The slab's 3 methods with dispersion agree on the sign, and span 0.29 eV, or 22% of r²SCAN+rVV10's value. RPBE, without dispersion, has the same sign as r²SCAN+rVV10.", "zero_point_term_to_add_eV": {"r²SCAN+rVV10": 0.09}}, {"quantity": "reaction energy", "definition": "The energy of the path's end less that of the reactants apart. It's negative where the step releases energy. The product is the minimum in which this path ends, relaxed again from a start with unpaired spins, and may not be the lowest.", "eV": {"r²SCAN+rVV10": -1.53, "HSE06-D3(BJ)": -1.54, "rev-vdW-DF2": -1.04, "RPBE": -0.65}, "agreement": "The slab's 3 methods with dispersion agree on the sign, and span 0.50 eV, or 33% of r²SCAN+rVV10's value. RPBE, without dispersion, has the same sign as r²SCAN+rVV10.", "zero_point_term_to_add_eV": {"r²SCAN+rVV10": 0.05}}], "rate_constants": {"about": "log₁₀ of rates in s⁻¹ over one saddle at one site, by harmonic transition-state theory. Each takes its method's energies, and r²SCAN+rVV10's quantum vibrations of the atoms that the zero-point terms cover, with those under 50 cm⁻¹ raised to that. The spread is that of the methods with dispersion. It isn't the whole error, since tunnelling, other paths, anharmonic motion and the other atoms' entropy are left out. None is given where a barrier is too low for the theory, or from a molecule that the method binds by under 3kT. They haven't been checked against measurements, and aren't rates of growth or etching.", "tables": [{"of": "From the gas over the saddle. It's for a free site and an ideal gas at 1 Torr, and holds while adsorbed molecules mostly desorb again. None is given where they would mostly fill the site.", "rates": [{"celsius": 400, "log10_per_second": {"r²SCAN+rVV10": null, "HSE06-D3(BJ)": null, "rev-vdW-DF2": 4.0, "RPBE": 0.5}}, {"celsius": 600, "log10_per_second": {"r²SCAN+rVV10": 4.7, "HSE06-D3(BJ)": 4.7, "rev-vdW-DF2": 3.6, "RPBE": 0.9}, "spread_in_decades": 1.1}, {"celsius": 800, "log10_per_second": {"r²SCAN+rVV10": 4.4, "HSE06-D3(BJ)": 4.4, "rev-vdW-DF2": 3.5, "RPBE": 1.3}, "spread_in_decades": 0.9}, {"celsius": 1000, "log10_per_second": {"r²SCAN+rVV10": 4.1, "HSE06-D3(BJ)": 4.1, "rev-vdW-DF2": 3.4, "RPBE": 1.5}, "spread_in_decades": 0.7}]}, {"of": "From the adsorbed complex over the saddle. The molecule can desorb instead, so this doesn't rank gases by how readily they react.", "rates": [{"celsius": 400, "log10_per_second": {"r²SCAN+rVV10": 6.8, "HSE06-D3(BJ)": 5.9, "rev-vdW-DF2": 6.7, "RPBE": 6.4}, "spread_in_decades": 0.9}, {"celsius": 600, "log10_per_second": {"r²SCAN+rVV10": 8.1, "HSE06-D3(BJ)": 7.4, "rev-vdW-DF2": 8.0, "RPBE": 7.8}, "spread_in_decades": 0.7}, {"celsius": 800, "log10_per_second": {"r²SCAN+rVV10": 8.9, "HSE06-D3(BJ)": 8.4, "rev-vdW-DF2": 8.8, "RPBE": 8.7}, "spread_in_decades": 0.5}, {"celsius": 1000, "log10_per_second": {"r²SCAN+rVV10": 9.5, "HSE06-D3(BJ)": 9.0, "rev-vdW-DF2": 9.4, "RPBE": 9.3}, "spread_in_decades": 0.5}]}, {"of": "Backwards from the path's end over the saddle.", "rates": [{"celsius": 400, "log10_per_second": {"r²SCAN+rVV10": 4.8, "HSE06-D3(BJ)": 4.8, "rev-vdW-DF2": 7.0, "RPBE": 6.5}, "spread_in_decades": 2.2}, {"celsius": 600, "log10_per_second": {"r²SCAN+rVV10": 6.6, "HSE06-D3(BJ)": 6.5, "rev-vdW-DF2": 8.3, "RPBE": 7.9}, "spread_in_decades": 1.8}, {"celsius": 800, "log10_per_second": {"r²SCAN+rVV10": 7.7, "HSE06-D3(BJ)": 7.7, "rev-vdW-DF2": 9.1, "RPBE": 8.8}, "spread_in_decades": 1.4}, {"celsius": 1000, "log10_per_second": {"r²SCAN+rVV10": 8.5, "HSE06-D3(BJ)": 8.5, "rev-vdW-DF2": 9.7, "RPBE": 9.4}, "spread_in_decades": 1.2}]}]}, "notes": ["HSE06-D3(BJ)'s values are less sure, since the program warned of the surface before the step, the saddle, the path's end and the adsorbed complex (dispersion reference change)."], "states": {"about": "All of these are r²SCAN+rVV10's, unless a key names another method. An atom's number is its place in the cell, and a bonded neighbour is any atom within about 1.3 times the sum of the covalent radii, which at a saddle can be a mere contact. Energies count from the surface before the step, with any arriving gas far away. An imaginary wavenumber is from DFT's curvature along a direction that the optimiser's model gave, so its size is a lower limit. Stiff vibrations are the harmonic ones above 1300 cm⁻¹, of the atoms around the reacting bonds alone. Bader's charges are left out where their basins were doubtful, and on a slab with covalent bonds between like atoms, where their signs can mislead. Löwdin's are on another scale, and are too positive by the electrons that their orbitals miss, as their mean shows. Atoms' moments are Hirshfeld's. A slab's gap and edges are those of the whole thin slab at its k-points, surface states and underside included, so they aren't the material's own. Those points omit Γ, so they can overstate even the slab's gap, and serve only to compare states. Where a molecule has no bound empty level, its LUMO is a state of its box. The dipole is the whole cell's, and is positive where its positive end is on top.", "in_order": [{"state": "the surface before the step", "is": "a minimum", "bonded_neighbours_Å": {"Ge11": "Si27 2.38, Si23 2.38, Si12 2.41", "Ge15": "Si16 2.45, Si27 2.46, Si31 2.46"}, "loewdin_charges_e": {"Ge11": 0.17, "Ge15": -0.16, "mean of all atoms": 0.04}, "gap_eV": {"r²SCAN+rVV10": 0.61, "HSE06-D3(BJ)": 0.99}, "band_edges_from_the_vacuum_eV": {"r²SCAN+rVV10": {"highest_filled": -5.33, "lowest_empty": -4.73}, "HSE06-D3(BJ)": {"highest_filled": -5.49, "lowest_empty": -4.51}}, "dipole_e_Å": -0.3}, {"state": "the arriving gas", "is": "a molecule of PH₃", "lengths_Å": {"P145–H146": 1.42}, "stiff_vibrations_per_cm": [2395, 2403, 2405], "bonded_neighbours_Å": {"P145": "H146 1.42, H147 1.42, H148 1.42", "H146": "P145 1.42"}, "loewdin_charges_e": {"P145": 0.06, "H146": 0.04, "mean of all atoms": 0.05}, "homo_lumo_gap_eV": {"r²SCAN+rVV10": 6.77, "HSE06-D3(BJ)": 6.92}}, {"state": "the adsorbed complex", "is": "a minimum off the path, the lowest that was found with the gas whole, which may lie at another site", "energy_eV": -1.29, "lengths_Å": {"P145–H146": 1.41, "P145–Si14": 2.29, "P145–Si26": 3.65}, "stiff_vibrations_per_cm": [2388, 2459, 2472], "bonded_neighbours_Å": {"Si14": "P145 2.29, Si26 2.36, Si30 2.36, Si13 2.43", "Si26": "Si41 2.34, Si14 2.36, Si42 2.38, Si10 2.39", "P145": "H147 1.41, H146 1.41, H148 1.41, Si14 2.29", "H146": "P145 1.41"}, "loewdin_charges_e": {"Si14": 0.1, "Si26": 0.04, "P145": 0.47, "H146": 0.08, "mean of all atoms": 0.04}, "gap_eV": {"r²SCAN+rVV10": 0.65, "HSE06-D3(BJ)": 1.03}, "dipole_e_Å": 0.22, "other_bonds_since_the_reactants": "Si14–P145 formed"}, {"state": "the path's start", "is": "a minimum", "energy_eV": -1.04, "lengths_Å": {"P145–Ge15": 2.39, "H146–Ge11": 3.66, "P145–H146": 1.41}}, {"state": "the saddle", "is": "a saddle", "energy_eV": -0.44, "lengths_Å": {"P145–Ge15": 2.34, "H146–Ge11": 1.81, "P145–H146": 1.8}, "angles_deg": {"H146–P145–Ge15": 98, "P145–H146–Ge11": 142}, "imaginary_wavenumber_per_cm": 876, "stiff_vibrations_per_cm": [2403, 2441], "bonded_neighbours_Å": {"Ge11": "H146 1.81, Si12 2.42, Si23 2.42, Si27 2.43", "Ge15": "P145 2.34, Si27 2.41, Si31 2.42, Si16 2.50", "P145": "H147 1.41, H148 1.41, H146 1.80, Ge15 2.34", "H146": "P145 1.80, Ge11 1.81"}, "loewdin_charges_e": {"Ge11": -0.14, "Ge15": 0.0, "P145": 0.21, "H146": 0.05, "mean of all atoms": 0.04}, "gap_eV": {"r²SCAN+rVV10": 0.62, "HSE06-D3(BJ)": 0.98}, "dipole_e_Å": 0.01}, {"state": "the path's end", "is": "a minimum", "energy_eV": -1.53, "lengths_Å": {"P145–Ge15": 2.33, "H146–Ge11": 1.53, "P145–H146": 3.87}, "stiff_vibrations_per_cm": [2081, 2353, 2365], "bonded_neighbours_Å": {"Ge11": "H146 1.53, Si23 2.39, Si27 2.40, Si12 2.44", "Ge15": "P145 2.33, Si27 2.39, Si31 2.40, Si16 2.45", "P145": "H148 1.42, H147 1.42, Ge15 2.33", "H146": "Ge11 1.53"}, "loewdin_charges_e": {"Ge11": 0.05, "Ge15": 0.04, "P145": 0.02, "H146": 0.0, "mean of all atoms": 0.04}, "moments_muB": {"cell": 0.0, "Si12": 0.57, "Si16": -0.56}, "gap_eV": {"r²SCAN+rVV10": 0.6, "HSE06-D3(BJ)": 0.95}, "dipole_e_Å": -0.24}]}, "structures": {"about": "Positions in Å of the reacting groups and the atoms that hold them, with the vacuum along +z. The slab is periodic in its plane, so two bonded atoms may be printed a cell apart. The minima and saddles are r²SCAN+rVV10's.", "the path's start": "Ge11 8.28 7.68 15.38; Si12 10.57 7.70 14.54; Ge15 8.53 11.53 14.77; Si16 10.95 11.53 15.33; Si23 7.78 5.87 13.81; Si27 7.80 9.47 13.77; Si31 7.80 13.59 13.76; P145 7.58 11.53 16.97; H146 7.95 10.44 17.77; H147 6.18 11.51 17.10; H148 7.93 12.62 17.78", "the saddle": "Ge11 8.33 7.75 15.18; Si12 10.66 7.72 14.53; Ge15 8.49 11.49 14.92; Si16 10.95 11.51 15.33; Si23 7.75 5.83 13.82; Si27 7.82 9.56 13.65; Si31 7.79 13.54 13.84; P145 7.62 10.60 16.90; H146 7.94 8.87 16.54; H147 6.22 10.74 16.88; H148 7.95 11.34 18.06", "the path's end": "Ge11 8.43 7.68 15.04; Si12 10.87 7.66 14.93; Ge15 8.32 11.56 15.02; Si16 10.78 11.52 14.96; Si23 7.78 5.77 13.74; Si27 7.78 9.60 13.77; Si31 7.80 13.55 13.79; P145 7.53 11.42 17.21; H146 7.87 7.64 16.46; H147 6.18 11.62 16.81; H148 7.73 12.81 17.46"}, "notes_on_the_results": {"doubts": ["A further relaxation, which began with an unpaired electron on each lone dangling bond, lowered the path's end by 0.16 eV in r²SCAN+rVV10, and the values use that form. The way to it wasn't calculated, and any other state with two such bonds may be too high by about as much.", "In the adsorbed complex the molecule is bonded to Si14, outside the named site. So a value that counts from or to that complex isn't this site's own."]}, "run_times": ["relaxations with the learned potential PET-MAD and D3(BJ) (144 atoms): 35 s on 8 vCPUs (Intel Xeon).", "r²SCAN+rVV10 relaxation in our DFT code, with the learned potential PET-MAD choosing the steps, 9 runs (144 to 150 atoms): 72 to 432 s each on 16 vCPUs (AMD EPYC, Intel Xeon).", "r²SCAN+rVV10 single point in our DFT code, with a search for lower electronic states, 14 runs (144 to 148 atoms): 112 to 438 s each on 16 vCPUs (AMD EPYC, Intel Xeon).", "search for the step's paths with the learned potential PET-MAD and D3(BJ) (148 atoms): 2,747 s on 16 vCPUs (Intel Xeon).", "r²SCAN+rVV10 relaxation of a molecule in our DFT code, with the learned potential PET-MAD choosing the steps, 2 runs (4 atoms): 12 to 22 s each on 8 vCPUs (AMD EPYC).", "r²SCAN+rVV10 single point of a molecule in our DFT code, with a search for lower electronic states (4 atoms): 16 s on 8 vCPUs (AMD EPYC).", "r²SCAN+rVV10 search for saddles and their ends in our DFT code, with the learned potential PET-MAD choosing the steps, 2 runs (148 atoms): 833 to 1,029 s each on 16 vCPUs (AMD EPYC).", "rev-vdW-DF2 single point of a molecule in our DFT code, with a search for lower electronic states (4 atoms): 9 s on 8 vCPUs (AMD EPYC).", "RPBE single point of a molecule in our DFT code, with a search for lower electronic states (4 atoms): 6 s on 8 vCPUs (AMD EPYC).", "HSE06-D3(BJ) single point of a molecule in our DFT code, with a search for lower electronic states (4 atoms): 10 s on 8 vCPUs (AMD EPYC).", "rev-vdW-DF2 single point in our DFT code, with a search for lower electronic states (144 atoms): 73 s on 16 vCPUs (AMD EPYC).", "RPBE single point in our DFT code, with a search for lower electronic states (144 atoms): 47 s on 16 vCPUs (AMD EPYC).", "HSE06-D3(BJ) single point in our DFT code, with a search for lower electronic states (144 atoms): 20 s on one H200.", "rev-vdW-DF2 single points on 3 structures in our DFT code, with a search for lower electronic states, 2 runs (148 atoms): 267 to 307 s each on 16 vCPUs (AMD EPYC).", "RPBE single points on 3 structures in our DFT code, with a search for lower electronic states, 2 runs (148 atoms): 188 to 242 s each on 16 vCPUs (AMD EPYC).", "HSE06-D3(BJ) single points on 3 structures in our DFT code, with a search for lower electronic states (148 atoms): 70 s on one H200.", "r²SCAN+rVV10 force constants by finite differences in our DFT code, 6 runs (144 to 148 atoms): 429 to 2,783 s each on 16 vCPUs (AMD EPYC, Intel Xeon).", "r²SCAN+rVV10 force constants by finite differences in our DFT code (4 atoms): 36 s on 8 vCPUs (AMD EPYC).", "HSE06-D3(BJ) single points on 3 structures in our DFT code, with a search for lower electronic states (148 atoms): 75 s on one H100."]}